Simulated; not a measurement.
{"formula": "Ca2AuN", "space_group": "R-3m", "property": "elastic stiffness", "method": {"name": "r²SCAN, from the stresses under strains of about 1% with the atoms relaxed, at 0 K", "program": "dft", "known_error": "In our tests of r²SCAN on semiconductors and insulators without moments, the bulk modulus was typically 6% from the measured one (167 crystals), and the shear modulus 4%, mostly too high (57)."}, "notes": ["The constants are the independent ones, in Voigt's notation, with x along a and y in the plane of a and b.", "The first three moduli are a polycrystal's, as Hill's means of Reuss's and Voigt's bounds, and they give the sound speeds and the Debye temperature. The hydrostatic bulk modulus is a single crystal's, in the limit of zero pressure. The minimum conductivity is Cahill's estimate of what vibrations alone would carry in the same solid fully disordered, at high temperature, and isn't the crystal's.", "An elastically stable crystal can still have unstable vibrations.", "The values leave out spin–orbit coupling.", "The remaining notes are on the crystal's structure and ground state.", "With spin–orbit coupling a gap in r²SCAN is usually too narrow, so it needn't be nearer the real one than the gap without."], "values": {"bulk_modulus_GPa": 61.1, "shear_modulus_GPa": 33.7, "young_modulus_GPa": 85.4, "poisson_ratio": 0.27, "elastically_stable": true, "elastic_constants_GPa": {"C11": 110, "C12": 36.0, "C13": 37.6, "C33": 108, "C44": 32.7, "C14": 10.0}, "density_g_per_cm3": 6.0, "hydrostatic_bulk_modulus_GPa": 61.1, "bulk_modulus_bounds_GPa": [61.1, 61.1], "shear_modulus_bounds_GPa": [32.5, 34.9], "universal_anisotropy_index": 0.38, "bulk_over_shear_modulus": 1.82, "young_moduli_along_x_y_z_GPa": [86.5, 86.5, 88.9], "linear_compressibilities_along_x_y_z_per_TPa": [5.45, 5.45, 5.45], "longitudinal_sound_speed_km_per_s": 4.21, "transverse_sound_speed_km_per_s": 2.37, "mean_sound_speed_km_per_s": 2.64, "debye_temperature_K": 288, "minimum_lattice_thermal_conductivity_W_per_m_K": 0.67}, "structure": {"cell": {"a": 3.632, "c": 21.17}, "sites": [["Ca", "6c", 0, 0, 0.225], ["Au", "3a", 0, 0, 0], ["N", "3b", 0, 0, 0.5]], "relaxed_in": "r²SCAN", "starting_structure": "a calculated one from the Alexandria database"}, "ground_state": {"method": "r²SCAN", "program": "dft", "energy_above_hull_meV_per_atom": 18, "magnetic_order": "none"}, "notes_on_the_results": {"notes": ["The remaining notes are on the crystal's structure and ground state.", "The crystal lies 18 meV per atom above another structure of this formula, a measured one (COD 1510065) in space group Cmcm.", "At its size, the gap in r²SCAN is typically 20 to 40% too narrow, by our tests, and can be under half the real one."]}, "run_times": {"this_property": ["r²SCAN relaxation in a fixed cell for the elastic constants, 4 runs (4 atoms, 722 k-points): from 6 s (2 steps) to 14 s (3 steps) on 16 vCPUs, summing to 39 s."]}}